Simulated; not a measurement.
{"series": "Knocking atoms off bare Al(111), then modified (added O: 3 in the cell, or 3.6 per nm²), along the normal", "what_changes": "the kicked atoms", "about": "These values are gathered from the members' own records, and the series may have further members that aren't given here. A pair of members is compared in the methods that have both. The methods disagree on it if two put it in opposite orders, each by more than any stated margin, and it's otherwise too close to tell if one is within that margin. Signs are counted likewise. A percentage is null where the mean size is within the margin. Agreement between methods doesn't show that they're right.", "quantities": [{"quantity": "the least kick that takes it off, in eV", "methods_and_checks": ["Molecular dynamics in r²SCAN in VASP, on few k-points, with each threshold found to within 3%. Where surfaces are compared, each has one site, chosen for its few bonds to the host, and beside a foreign atom if any is. It needn't be the easiest site. A group's atoms all get the same velocity, and the threshold for a recoil of just one of them could be quite different. A sample was searched again in other functionals. Three thresholds in r²SCAN were checked against electron-beam damage. A threshold's largest part is the energy to free an atom, which was checked by 24 elements' cohesive energies, without zero-point or spin–orbit terms. In r²SCAN those are a mean of 0.36 eV (6%) off, and the differences between elements 0.51 eV (25%), of which 94% have the right sign. The three thresholds meet the marks that were set beforehand, but those differences miss theirs, of 20%, so a comparison between elemental solids is rough."], "members": [{"member": "Al from atom 55, with 8 bonds to Al and O", "r²SCAN": 6.66}, {"member": "AlO from atom 55, with 9 bonds to Al and O", "r²SCAN": 12.2}, {"member": "O from atom 61, with 3 bonds to Al", "r²SCAN": 9.06}]}, {"quantity": "the frozen removal energy, in eV", "methods_and_checks": ["In VASP, on few k-points. The energy to take the kicked atoms far away with every atom frozen, theirs and the slab's, as single points on the r²SCAN structure. The slab and the free atoms are each neutral, and each the lowest that a few starting spins led to. The other methods start from r²SCAN's electronic states, and only rVV10 has long-range dispersion. Nothing relaxes, so it's more than a desorption energy. It can't be measured."], "members": [{"member": "Al from atom 55, with 8 bonds to Al and O", "r²SCAN": 6.25, "r²SCAN+rVV10": 6.43, "PBEsol": 6.26, "RPBE": 5.2}, {"member": "AlO from atom 55, with 9 bonds to Al and O", "r²SCAN": 7.9, "r²SCAN+rVV10": 8.12, "PBEsol": 7.75, "RPBE": 6.44}, {"member": "O from atom 61, with 3 bonds to Al", "r²SCAN": 7.96, "r²SCAN+rVV10": 8.03, "PBEsol": 8.23, "RPBE": 7.29}], "agreement": {"margin": 0.1, "all methods": {"on_each_member's_sign": {"agree": 3, "disagree": 0}, "on_each_pair's_order": {"agree": 2, "disagree": 0, "too_close_to_tell": 1}}, "r²SCAN+rVV10 against r²SCAN": {"on_each_member's_sign": {"agree": 3, "disagree": 0}, "on_each_pair's_order": {"agree": 2, "disagree": 0, "too_close_to_tell": 1}, "mean_difference": 0.157, "mean_absolute_difference_as_percent_of_the_mean_size": 2.1, "mean_absolute_difference_in_changes_between_members_as_percent_of_their_mean_size": 8.8}, "PBEsol against r²SCAN": {"on_each_member's_sign": {"agree": 3, "disagree": 0}, "on_each_pair's_order": {"agree": 2, "disagree": 0, "too_close_to_tell": 1}, "mean_difference": 0.0433, "mean_absolute_difference_as_percent_of_the_mean_size": 1.9, "mean_absolute_difference_in_changes_between_members_as_percent_of_their_mean_size": 24.6}, "RPBE against r²SCAN": {"on_each_member's_sign": {"agree": 3, "disagree": 0}, "on_each_pair's_order": {"agree": 2, "disagree": 0, "too_close_to_tell": 1}, "mean_difference": -1.06, "mean_absolute_difference_as_percent_of_the_mean_size": 14.4, "mean_absolute_difference_in_changes_between_members_as_percent_of_their_mean_size": 46.2}}}]}